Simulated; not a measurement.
{"formula": "Sc4PdZn", "space_group": "P4/mmm", "property": "a calculation that gave no result", "of": {"calculation": "magnetocrystalline anisotropy", "settings": {"functional": "r2SCAN", "self-consistent": false}}, "method": {"name": "magnetocrystalline anisotropy, for the crystal as relaxed in r²SCAN", "program": "dft"}, "notes": ["The remaining notes are on the crystal's structure and ground state.", "r²SCAN can give a metal moments that are too large, or that the real one lacks, and can choose the wrong order."], "structure": {"cell": {"a": 3.327, "c": 11.094}, "sites": [["Sc", "2g", 0, 0, 0.3474], ["Sc", "2h", 0.5, 0.5, 0.1443], ["Pd", "1a", 0, 0, 0], ["Zn", "1d", 0.5, 0.5, 0.5]], "relaxed_in": "r²SCAN", "starting_structure": "a calculated one from the Alexandria database"}, "ground_state": {"method": "r²SCAN", "program": "dft", "energy_above_hull_meV_per_atom": 54, "magnetic_order": "antiferromagnetic"}, "notes_on_the_results": {"notes": ["The anisotropy is not settled, since the spins' response to spin–orbit coupling could not be solved."]}, "run_times": {"this_calculation": ["r²SCAN single point with force-theorem magnetic anisotropy, stopped by an error (12 atoms, 162 k-points, spin-polarised): 53 s on 16 vCPUs (Intel Xeon)."]}}